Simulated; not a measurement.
{"formula": "Rb2Ni(H2P2O7)2·2H2O", "space_group": "P-1", "property": "lattice thermal conductivity", "of": {"temperature_K": 300}, "method": {"name": "the phonons' Boltzmann equation with three-phonon, four-phonon and isotope scattering but none by spins, and wave-like tunnelling between branches, on forces from r²SCAN+U", "program": "The DFT code, and phono3py 4.13, with our own scripts for the force constants, the four-phonon rates and the isotopes' scattering", "known_error": "In our test of r²SCAN near 300 K on 7 crystals with such strongly damped phonons, it was typically a factor of 1.4 from the measured value, and mostly too low. None of those was a metal or a magnet, or held hydrogen. Our first tests had four-phonon rates from the quartic constants alone. With this record's method, on r²SCAN's or r²SCAN+rVV10's forces from the DFT code, 68 crystals' conductivities near 300 K lay a median of 12% above their measured values, and missed them by a factor of 1.3 on average. Most of those have no molecular ion."}, "notes": ["The crystal is taken as perfectly ordered, and any mixing of its elements on one kind of site, as in a solid solution, would usually lower the conductivity, and greatly if their masses differ widely.", "The conductivity is a mean over directions, for the perfect lattice as it is at 0 K, whether or not that survives to this temperature.", "The force constants were fitted to the forces in 142 randomly displaced supercells, with Born charges found by perturbation theory with PBEsol+U, on the crystal as relaxed in that, with a U of 6.2 eV on Ni.", "The forces are those of the ferromagnetic state that was calculated, at 0 K. Heat that the spins carry is left out, and so is their scattering of phonons. That scattering would lower the lattice's part, above all where the spins are disordered. In our test at 300 K, MnF₂, MnO and MnTe, and NiO and Fe₂O₃ with a U, came out at 0.7 to 1.4 times their measured conductivities, but Cr₂O₃ at 3.4 times.", "The strongest bonds set the cubic forces' share, which says little of a loosely held atom.", "The carriers' medians are weighted by the heat that each mode carries, and that of the free path needn't be the product of the other two. These medians follow whichever modes still carry the heat, so more scattering can raise them.", "Branches are counted from the lowest at each wavevector.", "The phonons' mesh has 175 wavevectors, and a listed mode's share of the heat is that of all its equivalent wavevectors together. The modes nearest Γ also stand for the longer waves that the mesh misses, so their shares, and those of the lowest frequencies, depend on the mesh.", "Tunnelling between branches is in the conductivity, and is left out of the shares of the heat and of the medians.", "Hydrogen's zero-point motion is large, and its effect on the force constants is left out. In our test, r²SCAN gave LiH 1.5 times its measured conductivity, and NaH 3 times a pressed pellet's.", "An element's sites are numbered in the order in which the structure lists them.", "The heat capacity and the diffusivity too are the vibrations' alone.", "Wavevectors q are in the reciprocal axes of the conventional cell.", "The remaining notes are on the crystal's structure and ground state.", "In our tests on oxides of divalent Mn or Ni, the gap in r²SCAN with a U was mostly too narrow, by up to 1.8 eV.", "r²SCAN+U can choose the wrong magnetic order, or give one to a crystal that really has none."], "caution": "Some of these results are doubtful; see the notes after them.", "structure": {"cell": {"a": 6.935, "b": 7.334, "c": 7.705, "alpha": 81.6, "beta": 70.6, "gamma": 85.56}, "sites": [["Rb", "2i", 0.4041, 0.7805, 0.2071], ["Ni", "1a", 0, 0, 0], ["H", "2i", 0.1159, 0.3198, 0.7957], ["H", "2i", 0.1184, 0.1838, 0.6535], ["H", "2i", 0.2363, 0.466, 0.0452], ["H", "2i", 0.4202, 0.233, 0.4196], ["P", "2i", 0.1517, 0.2326, 0.2604], ["P", "2i", 0.2635, 0.6974, 0.7443], ["O", "2i", 0.0513, 0.2115, 0.7808], ["O", "2i", 0.0899, 0.7332, 0.6444], ["O", "2i", 0.1878, 0.1151, 0.1075], ["O", "2i", 0.2301, 0.155, 0.4166], ["O", "2i", 0.2447, 0.4267, 0.1758], ["O", "2i", 0.2379, 0.504, 0.8464], ["O", "2i", 0.2548, 0.8481, 0.8595], ["O", "2i", 0.4566, 0.7088, 0.5675]], "relaxed_in": "r²SCAN+U (U = 2.4 eV on Ni)", "starting_structure": "a calculated one from the Materials Project"}, "values": {"conductivity_W_per_m_K": 1.2, "conductivity_by_axis_W_per_m_K": {"a": 1.4, "b": 1.1, "c": 1.4}, "principal_conductivities_W_per_m_K": [0.98, 1.1, 1.6], "isotopically_pure_conductivity_W_per_m_K": 1.2, "conductivity_in_100_nm_grains_W_per_m_K": 1.1, "conductivity_by_axis_within_one_100_nm_grain_W_per_m_K": {"a": 1.3, "b": 1.0, "c": 1.3}, "frequency_below_which_heat_is_carried_in_100_nm_grains_cm-1": {"50%": 40, "90%": 241}, "percent_of_heat_by_the_lowest_three_branches_in_100_nm_grains": 67, "lattice_thermal_diffusivity_mm2_per_s": 0.63, "isochoric_heat_capacity_MJ_per_m3_K": 1.94, "heat_carriers": {"median_free_path_nm": 9.6, "median_speed_km_per_s": 2.0, "median_lifetime_ps": 4.4, "percent_of_heat_capacity_that_carries_half_the_heat": 0.89}, "frequency_below_which_heat_is_carried_cm-1": {"50%": 39, "90%": 202}, "percent_of_heat_by_frequency_cm-1": {"0 to 50": 68, "50 to 100": 14, "100 to 150": 5, "150 to 200": 3, "200 to 250": 2, "250 to 300": 1, "300 to 350": 2, "350 to 400": 1, "over 400": 4}, "percent_of_heat_by_branch": {"1": 23, "2": 30, "3": 17, "4": 2, "5": 1, "6": 1, "7 to 93": 25}, "modes_that_carry_the_most_heat": [{"branch": 3, "at": "q = (1/7, 0, 0)", "equivalent_wavevectors": 2, "frequency_cm-1": 32, "speed_km_per_s": 3.9, "lifetime_ps": 8.8, "percent_of_heat": 3.4}, {"branch": 2, "at": "q = (1/7, 0, 0)", "equivalent_wavevectors": 2, "frequency_cm-1": 15, "speed_km_per_s": 2.6, "lifetime_ps": 20, "percent_of_heat": 3.3}, {"branch": 3, "at": "q = (0, 0, 1/5)", "equivalent_wavevectors": 2, "frequency_cm-1": 39, "speed_km_per_s": 3.8, "lifetime_ps": 5.8, "percent_of_heat": 2.6}, {"branch": 2, "at": "q = (0, 1/5, 0)", "equivalent_wavevectors": 2, "frequency_cm-1": 18, "speed_km_per_s": 2.0, "lifetime_ps": 16, "percent_of_heat": 2.3}, {"branch": 2, "at": "q = (1/7, 0, 1/5)", "equivalent_wavevectors": 2, "frequency_cm-1": 30, "speed_km_per_s": 2.9, "lifetime_ps": 8.7, "percent_of_heat": 2.2}, {"branch": 1, "at": "q = (0, 1/5, 0)", "equivalent_wavevectors": 2, "frequency_cm-1": 17, "speed_km_per_s": 2.5, "lifetime_ps": 9.7, "percent_of_heat": 2.1}, {"branch": 3, "at": "q = (1/7, 0, 1/5)", "equivalent_wavevectors": 2, "frequency_cm-1": 39, "speed_km_per_s": 3.1, "lifetime_ps": 6.3, "percent_of_heat": 1.9}, {"branch": 2, "at": "q = (0, 0, 1/5)", "equivalent_wavevectors": 2, "frequency_cm-1": 17, "speed_km_per_s": 1.5, "lifetime_ps": 24, "percent_of_heat": 1.8}], "heat_capacity_weighted_anharmonic_linewidth_percent_of_frequency": 4.0, "cubic_forces_at_classical_thermal_displacements_percent_of_harmonic": 16, "four_phonon_percent_of_heat_carrying_phonons_scattering": 14, "tunnelling_percent_of_conductivity": 39}, "ground_state": {"method": "r²SCAN+U", "program": "dft", "energy_above_hull_meV_per_atom": 0, "magnetic_order": "ferromagnetic", "kind_of_order_is_decided_in_this_method": false}, "notes_on_the_results": {"notes": ["The isotopes' scattering is by Tamura's formula, with each atom's density of modes from our own sum over 10,752 wavevectors, in place of phono3py's widths.", "The four-phonon rates are our own sum of the golden rule. Beside the quartic constants, their amplitude has the cubic ones in second order, which cancel much of the quartic term where stiff bonds swing.", "Resonances, which the three-phonon rates already count, are subtracted from the four-phonon ones, and a rate that then falls below zero is set to zero.", "The direction of the lowest principal value lies 37° from b.", "The mean conductivity may not be converged, since in the relaxation-time approximation it changes by 10% between a coarser mesh of phonons and this one.", "The value along c is rough, since in the relaxation-time approximation it changes by 24% between a coarser mesh of phonons and this one.", "The conductivity would be 11% higher without four-phonon scattering, and unchanged in the relaxation-time approximation.", "Our own correction for the longest sound waves, which phono3py's mesh samples poorly, gives 11% of the conductivity.", "The grains' walls are taken to scatter every phonon. The conductivity in grains includes 0.47 W/(m K) of tunnelling, which was calculated again with the walls' scattering added to the modes' widths. The values by axis within one grain include tunnelling.", "Tunnelling isn't calculated again for the mean values without four-phonon scattering and with one isotope of each element, but is held at 0.47 W/(m K).", "By the fitted force constants, the lowest optical mode at Γ is 51 cm⁻¹, with 55% of its kinetic energy on Rb, 32% on O and 12% on P; and the lowest mode of the waves that double the cell, at q = (0, 0, 1/2), is 24 cm⁻¹, moving the atoms mostly along a, with 40% of its kinetic energy on O, 30% on Rb and 19% on P (10% on P2). Under 40 cm⁻¹ the fit can be off by tens of cm⁻¹, and can hide a weak instability. A mode can be low because its atoms are heavy, so these shares needn't show which atom is held most loosely.", "At 300 K its phonons are strongly damped. Heat then also shifts their frequencies, which is left out, and can change the value by a third or more.", "A separate calculation of its harmonic spectrum, by frozen waves, found no imaginary mode at its own wavevectors.", "The remaining notes are on the crystal's structure and ground state.", "The magnetic order is undecided, since the lowest states are too close to rank with confidence.", "The gap depends on the order: in r²SCAN+U and on the same k-points, another state, with opposed spins and no net moment, has a gap that is 0.05 eV wider."]}, "run_times": {"this_property": ["Drawing of randomly displaced supercells: 6 s on 4 vCPUs (AMD EPYC).", "r²SCAN+U single point, 146 runs (spin-polarised): from 9 s (124 atoms, 2 k-points) to 90 s (124 atoms, 4 k-points) on 16 vCPUs, summing to 70 min.", "PBEsol+U single point, 2 runs (31 atoms, spin-polarised): 9 s (36 k-points) and 23 s (120 k-points) on 16 vCPUs (AMD EPYC).", "PBEsol+U relaxation (31 atoms, 36 k-points, spin-polarised, 10 steps): 28 s on 16 vCPUs (Intel Xeon).", "PBEsol+U single point with band energies, 3 runs (31 atoms, 120 k-points, spin-polarised): from 19 s (bands at 15 k-points) to 44 s (bands at 126 k-points) on 16 vCPUs (AMD EPYC), summing to 97 s.", "PBEsol+U DFPT permittivity and Born charges with their ground state (31 atoms, 36 k-points, further k-points of its own for the field's response, spin-polarised): 51 s on 16 vCPUs (AMD EPYC).", "phono3py and our own script, phonon Boltzmann transport with three-phonon scattering and randomly sampled four-phonon processes, after a fit of force constants to given forces (31 atoms, 175 three-phonon q-points): 39 min on 60 vCPUs (AMD EPYC).", "Together these used 59 vCPU-hours."]}}